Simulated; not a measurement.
{"formula": "Ga2S3", "space_group": "Cmc2_1", "property": "electric field gradients and quadrupole couplings", "method": {"name": "r²SCAN+rVV10", "program": "dft", "known_error": "In our tests on 74 crystals, 83 quadrupole couplings of various elements lay typically 10% from the measured ones, and within 25% four times in five, though small ones can be far off."}, "notes": ["The gradients are for atoms at rest. Vzz is the tensor's principal value of largest size. A coupling is the size of eQVzz/h, for the isotope's tabulated quadrupole moment Q (Stone, IAEA, INDC(NDS)-0833, 2021). A site's number counts its element's sites in the structure's order.", "The remaining notes are on the crystal's structure and ground state.", "The gap in r²SCAN+rVV10 is typically 20 to 30% too narrow, by our tests."], "caution": "Some of these results are doubtful; see the notes after them.", "structure": {"cell": {"a": 3.632, "b": 18.583, "c": 5.93}, "sites": [["Ga", "4a", 0, 0.1191, 0], ["Ga", "4a", 0, 0.3314, 0.0551], ["S", "4a", 0, 0.1081, 0.3742], ["S", "4a", 0, 0.2259, 0.8], ["S", "4a", 0, 0.4327, 0.3348]], "relaxed_in": "r²SCAN+rVV10", "starting_structure": "a calculated one from the Alexandria database"}, "values": {"sites": {"Ga1": {"Vzz_1e21_V_per_m2": 3.94, "asymmetry": 0.63, "Vzz_axis": "at 90° to its shortest bond (to S)", "isotope": "69Ga", "quadrupole_coupling_size_MHz": 16.3, "highest_NQR_line_MHz": 8.66}, "Ga2": {"Vzz_1e21_V_per_m2": -1.53, "asymmetry": 0.01, "Vzz_axis": "along a", "isotope": "69Ga", "quadrupole_coupling_size_MHz": 6.33, "highest_NQR_line_MHz": 3.17}, "S1": {"Vzz_1e21_V_per_m2": -9.14, "asymmetry": 0.61, "isotope": "33S", "quadrupole_coupling_size_MHz": 15.3, "highest_NQR_line_MHz": 8.13}, "S2": {"Vzz_1e21_V_per_m2": -3.3, "asymmetry": 0.28, "isotope": "33S", "quadrupole_coupling_size_MHz": 5.54, "highest_NQR_line_MHz": 2.8}, "S3": {"Vzz_1e21_V_per_m2": -5.86, "asymmetry": 0.82, "isotope": "33S", "quadrupole_coupling_size_MHz": 9.84, "highest_NQR_line_MHz": 5.44}}}, "ground_state": {"method": "r²SCAN+rVV10", "program": "dft", "energy_above_hull_meV_per_atom": 65, "magnetic_order": "none"}, "notes_on_the_results": {"notes": ["By Löwdin's projections, Ga1's p orbital along the axis of Vzz holds 0.53 electrons, and the two across it 0.57 each on average; Ga2's p orbital along the axis of Vzz holds 0.57 electrons, and the two across it 0.56 each on average. These counts move charge from anions to cations, so they compare only between sites with like neighbours, and to about 0.03 electron. In our tests an imbalance of under 0.2 electron followed the gradient poorly.", "Where the asymmetry is near 1, Vzz's sign and axis say little.", "The remaining notes are on the crystal's structure and ground state.", "The crystal lies 65 meV per atom above another structure of this formula, a measured one (COD 8101056) in space group Cc."]}, "run_times": {"this_property": ["r²SCAN+rVV10 single point with electric field gradients (10 atoms, 240 k-points): 22 s on 4 vCPUs (AMD EPYC).", "r²SCAN+rVV10 single point (10 atoms, 240 k-points): 29 s on 4 vCPUs (AMD EPYC).", "Together these used 3.4 vCPU-minutes."]}}